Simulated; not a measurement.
{"formula": "Cd2Zn2TeSe3", "space_group": "C2", "property": "Seebeck coefficient against doping and temperature", "of": {"carriers": "holes"}, "method": {"name": "Boltzmann equation at a constant relaxation time, on r²SCAN's bands with spin–orbit coupling and without rVV10", "program": "The DFT code and BoltzTraP2 26.3.1"}, "notes": ["BoltzTraP2 interpolated the bands from 268 k-points that symmetry leaves distinct, and misses further points near the edges by about 1 meV.", "Each mass is that of one parabolic band with as many holes and the same conductivity or Seebeck coefficient.", "The values without an axis are for grains of all orientations side by side. In so low a symmetry the axes are the conductivity's principal ones, which are found anew at each doping and temperature.", "While one sign of carrier conducts, the coefficient depends on how the relaxation time changes with energy, and not on its length. The second set of values has scattering in proportion to the density of states, which in doped crystals missed measurements by more, nearly always falling short, and sometimes had the wrong sign.", "Doping only moves the Fermi level in the static crystal's bands, which is crude at 10²¹ per cm³. Phonon drag and polarons are left out, and whether the crystal can be so doped or so heated isn't calculated.", "The remaining notes are on the crystal's structure and ground state.", "The gap in r²SCAN+rVV10 is typically 20 to 30% too narrow, by our tests.", "With spin–orbit coupling a gap in r²SCAN+rVV10 is usually too narrow, so it needn't be nearer the real one than the gap without."], "caution": "Some of these results are doubtful; see the notes after them.", "values": {"net_doping_per_cm3": [1e+18, 1e+19, 1e+20, 1e+21], "seebeck_coefficient_microvolt_per_K": {"300 K": [466, 278, 126, 42], "600 K": [588, 392, 210, 82], "900 K": [656, 460, 270, 117]}, "seebeck_coefficient_with_scattering_by_density_of_states_microvolt_per_K": {"300 K": [356, 177, 70, 13], "600 K": [492, 298, 133, 30], "900 K": [519, 368, 185, 50]}, "seebeck_coefficient_by_axis_microvolt_per_K": {"best conducting": {"300 K": [439, 254, 116, 39], "600 K": [572, 376, 199, 78], "900 K": [644, 448, 260, 113]}, "second": {"300 K": [482, 291, 128, 41], "600 K": [593, 396, 211, 82], "900 K": [657, 462, 270, 117]}, "third": {"300 K": [507, 314, 139, 44], "600 K": [610, 412, 223, 87], "900 K": [670, 474, 282, 123]}}, "conductivity_over_relaxation_time_1e18_per_ohm_m_s": {"300 K": [0.045, 0.43, 3.9, 30], "600 K": [0.038, 0.38, 3.6, 29], "900 K": [0.034, 0.34, 3.3, 28]}, "conductivity_over_relaxation_time_by_axis_1e18_per_ohm_m_s": {"best conducting": {"300 K": [0.067, 0.61, 4.7, 33], "600 K": [0.047, 0.46, 4.2, 32], "900 K": [0.04, 0.39, 3.8, 30]}, "second": {"300 K": [0.041, 0.4, 3.8, 30], "600 K": [0.037, 0.37, 3.6, 29], "900 K": [0.034, 0.34, 3.3, 28]}, "third": {"300 K": [0.027, 0.28, 3.1, 28], "600 K": [0.03, 0.3, 3.0, 27], "900 K": [0.029, 0.29, 2.9, 26]}}, "undoped_seebeck_coefficient_microvolt_per_K": {"600 K": -720, "900 K": -476}, "undoped_seebeck_coefficient_with_scattering_by_density_of_states_microvolt_per_K": {"600 K": -985, "900 K": -654}, "undoped_seebeck_coefficient_by_axis_microvolt_per_K": {"best conducting": {"600 K": -657, "900 K": -447}, "second": {"600 K": -725, "900 K": -476}, "third": {"600 K": -785, "900 K": -506}}, "undoped_conductivity_over_relaxation_time_1e18_per_ohm_m_s": {"600 K": 3.7e-05, "900 K": 0.0032}, "undoped_conductivity_over_relaxation_time_by_axis_1e18_per_ohm_m_s": {"best conducting": {"600 K": 3.9e-05, "900 K": 0.0034}, "second": {"600 K": 3.7e-05, "900 K": 0.0032}, "third": {"600 K": 3.6e-05, "900 K": 0.0031}}, "undoped_carriers_of_each_sign_per_cm3": {"600 K": 140000000000000.0, "900 K": 1.4e+16}, "fermi_level_below_the_valence_band_top_eV": {"300 K": [-0.07, 0.0, 0.09, 0.3], "600 K": [-0.21, -0.09, 0.05, 0.29], "900 K": [-0.38, -0.2, -0.01, 0.27]}, "conductivity_mass_in_electron_masses": {"300 K": [0.63, 0.65, 0.73, 0.93], "600 K": [0.74, 0.75, 0.79, 0.96], "900 K": [0.83, 0.83, 0.85, 1.0]}, "seebeck_mass_in_electron_masses": {"300 K": [0.81, 0.86, 1.0, 1.4], "600 K": [1.0, 1.1, 1.1, 1.4], "900 K": [1.2, 1.2, 1.2, 1.5]}, "highest_power_factor_over_relaxation_time_1e10_W_per_m_K2_s": {"300 K": 6.2, "600 K": 20, "900 K": 39}, "doping_at_that_power_factor_per_cm3": {"300 K": 1e+20, "600 K": 8e+20, "900 K": 1e+21}, "seebeck_coefficient_at_that_power_factor_microvolt_per_K": {"300 K": 110, "600 K": 91, "900 K": 117}, "with_a_coefficient_of_at_least_100_microvolt_per_K": {"highest_power_factor_over_relaxation_time_1e10_W_per_m_K2_s": {"600 K": 20}, "doping_at_that_power_factor_per_cm3": {"600 K": 6e+20}, "seebeck_coefficient_at_that_power_factor_microvolt_per_K": {"600 K": 100}}, "gap_of_these_bands_eV": 1.17}, "structure": {"cell": {"a": 13.194, "b": 6.001, "c": 6.009, "beta": 116.52}, "sites": [["Cd", "4c", 0.1294, 0, 0.869], ["Zn", "4c", 0.1299, 0.5229, 0.3917], ["Te", "2a", 0, 0.2897, 0], ["Se", "2b", 0, 0.7364, 0.5], ["Se", "4c", 0.2499, 0.2645, 0.7224]], "relaxed_in": "r²SCAN+rVV10", "starting_structure": "a calculated one from the Open Quantum Materials Database"}, "ground_state": {"method": "r²SCAN+rVV10", "program": "dft", "energy_above_hull_meV_per_atom": 25, "magnetic_order": "none"}, "notes_on_the_results": {"notes": ["The bands have a gap of 1.17 eV, against a gap of 1.32 eV without spin–orbit coupling.", "Within 0.3 eV of their top, the valence bands have maxima at Γ (one valley) and at Γ (one valley, 0.05 eV lower).", "At 900 K and light doping, the undoped crystal's own electrons and holes shrink the second set's values, which then hang on the gap.", "The undoped values hang on the gap, and the coefficient above all on the assumption that electrons and holes have the same relaxation time. At 600 and 900 K they hold only for a perfect crystal, since a real one's defects can outnumber so few carriers. At 600 K the coefficient can be tens of μV/K off, since the sums count no state over 18 kT from the Fermi level. At 300 K the gap is too wide for the sums to give them.", "The highest power factor is sought among the dopings of 10¹⁷ to 10²¹ per cm³ that give the coefficient the carriers' own sign, and leave the Fermi level within 0.5 eV of the gap. At 900 K it is still rising at one of those limits. At 600 K its coefficient is under 100 μV/K in size, so the carriers' own conduction of heat would leave a poor thermoelectric."], "on_the_method": {"known_error": "In our only tests with gaps over 1 eV in r²SCAN, on three oxides and TiCoSb, whose gaps reach 2.2 eV, it fell short of all 14 measured coefficients, typically by a third."}}, "run_times": {"this_property": ["r²SCAN single point, 2 runs (8 atoms): 15 s (200 k-points) and 21 s (48 k-points) on 4 vCPUs.", "r²SCAN single point with band energies, 2 runs (8 atoms, 48 k-points): 29 s (bands at 5 k-points) and 48 s (bands at 106 k-points) on 4 vCPUs (Intel Xeon).", "r²SCAN+SOC single point with band energies, 4 runs (8 atoms, 48 k-points): from 28 s (bands at 40 k-points) to 67 s (bands at 125 k-points) on 16 vCPUs (AMD EPYC), summing to 2.9 min.", "BoltzTraP2, band interpolation and Boltzmann transport (8 atoms, 8 bands, 268 irreducible k-points): 22 s on 4 vCPUs (AMD EPYC).", "BoltzTraP2, band interpolation and search for valleys (8 atoms, 8 bands, 268 irreducible k-points): 20 s on 4 vCPUs (AMD EPYC).", "Together these used 57 vCPU-minutes."]}}